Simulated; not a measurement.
{"formula": "ScNpS3", "space_group": "Cmcm", "property": "altermagnetism and spin splitting", "method": {"name": "r²SCAN", "program": "dft", "known_error": "Its classing of a given order agreed with a second analysis for all 137 antiferromagnets in our tests, so it is as sure as the calculated order and structure."}, "notes": ["These values belong to the calculated collinear order, which may well not be the real one, and another order would have others.", "The values leave out spin–orbit coupling.", "The remaining notes are on the crystal's structure and ground state.", "A partly filled 5f shell has several states in r²SCAN, and a calculation can end in one that is up to 0.1 eV per atom above the lowest, with another gap and another ranking of the magnetic orders.", "The moments on neptunium are the spins alone, without the orbital moment, which opposes the spin and is usually as large or larger. The real moments on neptunium, and their order, may be quite different, or they may vanish.", "r²SCAN puts the filled 5f levels of neptunium too high and the empty ones too low, which can close a gap.", "r²SCAN can give a metal moments that are too large, or that the real one lacks, and can choose the wrong order."], "caution": "The crystal's structure or ground state is in some doubt; see the notes after the results.", "structure": {"cell": {"a": 3.791, "b": 12.188, "c": 9.265}, "sites": [["Sc", "4a", 0, 0, 0], ["Np", "4c", 0, 0.2534, 0.25], ["S", "4c", 0, 0.9204, 0.25], ["S", "8f", 0, 0.3601, 0.5597]], "relaxed_in": "r²SCAN", "starting_structure": "a guess, made by putting other elements into another crystal's structure, and relaxing or resizing it with learned potentials"}, "values": {"is_altermagnet": false, "largest_spin_moment_within_a_sphere_μB": 3.62}, "ground_state": {"method": "r²SCAN", "program": "dft", "energy_above_hull_meV_per_atom": 0, "magnetic_order": "antiferromagnetic", "kind_of_order_is_decided_in_this_method": false}, "notes_on_the_results": {"notes": ["In the calculated order, spins are parallel out to 3.79 Å, and opposed in half of the Np–Np pairs at 5.01 Å and in none at 6.38 Å. The real crystal's pattern can be another.", "It isn't an altermagnet, since a translation takes one spin's atoms to the other's, which makes the two spins' bands the same at every k-point. None of the orders that were searched is one.", "The remaining notes are on the crystal's structure and ground state.", "The magnetic order is undecided, since the lowest states are too close to rank with confidence.", "In its magnetic order, a distortion shifts atoms by up to 0.01 Å, which is averaged out in the structure that is given.", "The ground state's bands, in r²SCAN, touch or overlap only slightly, and that functional can close a real gap.", "Spin–orbit coupling takes the ground state's density of states at the Fermi level from 0.05 to 0.64 per eV per atom. So large a change may come from a sharp peak, and is then unreliable."]}}